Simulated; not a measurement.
{"formula": "MgZnMn2O6", "space_group": "R3", "property": "band gap and magnetic moments under pressure", "method": {"name": "r²SCAN+U (U = 1.7 eV on Mn), from cells of slightly less and more volume with the shape and atoms relaxed, at 0 K", "program": "dft", "known_error": "In our tests of r²SCAN on nine mostly stiff crystals without moments, the gap's dE/d ln V was on average 1.0 eV from the measured one and its dE/dP 7 meV per GPa, though a soft crystal's error per GPa can be many times that, and those tests say nothing of a magnet's slopes."}, "notes": ["The remaining notes are on the crystal's structure and ground state.", "In our tests on oxides, the gap in r²SCAN with a U missed measured ones by 0.5 eV on average, and was about as often too wide as too narrow.", "r²SCAN+U can choose the wrong magnetic order, or give one to a crystal that really has none."], "values": {"gap_slope_with_pressure_meV_per_GPa": 16.9, "gap_slope_with_log_volume_eV": -3.09, "least_direct_gap_slope_with_log_volume_eV": -3.18, "log_moment_slope_with_log_volume": 0.43, "hydrostatic_bulk_modulus_GPa": 183}, "structure": {"cell": {"a": 4.949, "c": 13.756}, "sites": [["Mg", "3a", 0, 0, 0], ["Zn", "3a", 0, 0, 0.2746], ["Mn", "3a", 0, 0, 0.4817], ["Mn", "3a", 0, 0, 0.7991], ["O", "9b", 0.0165, 0.644, 0.0646], ["O", "9b", 0.0438, 0.3503, 0.5526]], "relaxed_in": "r²SCAN+U (U = 1.7 eV on Mn)", "starting_structure": "a guess, made by putting other elements into another crystal's structure, and relaxing or resizing it with learned potentials"}, "ground_state": {"method": "r²SCAN+U", "program": "dft", "energy_above_hull_meV_per_atom": 2, "band_gap_eV": 2.32, "magnetic_order": "ferromagnetic"}, "notes_on_the_results": {"notes": ["With 2% less and more volume (steps of 0.02 in ln V), and the shape and atoms relaxed, in the same magnetic order, the pressure changes by +3.85 and −3.48 GPa, which is a bulk modulus of 183 GPa. Each 1% of volume changes a by 0.28% and c by 0.43%.", "The r²SCAN+U gap changes by +62 meV when squeezed and by −61 meV when stretched, so dE/d ln V is −3.09 eV and dE/dP is 16.9 meV per GPa.", "The least direct gap changes by +64 meV when squeezed and by −63 meV when stretched, so its dE/d ln V is −3.18 eV and its dE/dP is 17.3 meV per GPa.", "The integral of the spin density's size, which is 0.66 μB per atom, changes by −0.83% when squeezed and by +0.88% when stretched, so d ln m/d ln V is 0.43. The net moment doesn't change."]}, "run_times": {"this_property": ["r²SCAN+U relaxation in a fixed cell, 5 runs (10 atoms, 432 k-points, spin-polarised): from 17 s (3 steps) to 24 s (4 steps) on 16 vCPUs (AMD EPYC), summing to 1.7 min.", "r²SCAN+U single point with band energies, 3 runs (10 atoms, 432 k-points, bands at 47 k-points, spin-polarised): 13 to 15 s each on 16 vCPUs (AMD EPYC), summing to 41 s.", "Together these used 39 vCPU-minutes."]}}